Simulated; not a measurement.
{"kind": "the pinning of a ferroelectric domain wall by a point defect", "material": "Hf₀.₅Zr₀.₅O₂ (ordered, in planes that alternate along c)", "phase": "the polar orthorhombic phase (Pca2₁), with its long axis a, its polar and spacer layers of oxygen stacked along b, and its polar axis c. Its non-polar parent is taken as the cubic fluorite", "condition": "on its own relaxed lattice", "wall": "180° wall on (010), with the tetragonal pattern reversed and the polar layers in register, which is locally Pbca", "domains": "B is A under the operation (a,b,−c) about a cation's site of the cubic fluorite. The tetragonal pattern is the oxygen columns' alternating shift along a.", "route": "As the wall moves, the threefold oxygens pass through the cations' plane, into the next tetrahedron along c. A layer that is half switched shears towards the monoclinic phase, and isn't counted as a form of this wall.", "defect": "Lu in place of Hf, with a charge of −1", "site": "at (0, 0, 0) of the non-polar parent's cell", "method": "Plane-wave PAW DFT at 0 K, with no applied field and no zero-point energy, in our DFT code, whose builds are named with the runs below. The main method is r²SCAN+rVV10, on whose forces the structures were relaxed. The periodic cell has 168 sites and two walls, and is 35 Å long. Its vectors are held at the clean cell's, midway through a step. The defect repeats every 7.3 Å along the wall, one to 53 Å², and every energy is for that area. A uniform background balances its charge, with no correction. Its images make a charged sheet, whose field can attract a wall that is more polarisable than a domain. One wall was put at 4 places, 5.0 Å apart. At each, the defect began on its own site, wherever the switching had carried that, and its diffusion wasn't searched. Deep in a domain the defect lies 11.3 Å or more from either wall. Each time DFT relaxed it, the learned potential PET-MAD then relaxed 11 shaken copies, and DFT tried the lowest other forms that it found, and those from the wall's other places, if any. PET-MAD also relaxed up to 10 starts each time with one nearby oxygen moved by about 1 Å. DFT tried up to three low forms from those, and any like forms from the other places, short of a hop, which lowered none of the structures. A wall's stated distance leaves out any slide or lean of under a fifth of a step. At its lowest place, the host's moves and any empty site count from a clean cell whose wall lies only about there, which can shift them by 0.1 Å or more. A climbing elastic band joins each place to the next. It began on the clean wall's path, and on another too where PET-MAD found a lower one from other orders of the moving rows. The values in r²SCAN, PBEsol, LDA and HSE06 are single points on the main method's structures, stretched to each one's own lattice, which tend to agree better than separate relaxations would. Our DFT code's energies are on a shifted 2×2×1 k-mesh, at a cutoff of 540 eV (510 in HSE06). Its search for lower electronic states was on for each of those points, which were closed shells, without spin.", "numerical_checks": "For 55 cases in AlN, GaN and ZnO, a cell of 1.5 or 2 times the area, with longer columns, changed 54 bindings by 0.012 eV on average (7% of their mean size, and 0.15 eV at most, though some under 0.04 eV rose by half or more), and one by 0.22 eV, or 46% (GaN's N vacancy with a charge of +3, which took another form in the wider cell). But the barrier through the defect, less the clean wall's, fell in 46 of the 47 that have one, on average by about 100% of its mean size, and in nine enough to change its sign. For three defects in PbTiO₃, at 2.25 times the area, those two changes were 27% and 87%. For six at HfO₂'s Pbca wall, at twice the area, they were 7% and 104%, and for a charged vacancy the second changed sign. At another of HfO₂'s (010) walls three bindings fell by 8 to 38%, most for a charged vacancy that had held the wall partway through a step. So barriers, and such bindings, hold only for the cell that is named. Other walls of fluorites, and the niobates, hadn't been compared so. In 16 cases VASP's bindings on the same structures differed by 4% on average. Three times as many shaken copies changed none of 15 defects in AlN, HfO₂ and PbTiO₃ by over 1 meV, but shakes can miss a lower form altogether. Only fluorites can have had such starts, and the method says if they did. ", "series": ["The 180° wall on (010), with the tetragonal pattern reversed and the polar layers in register, which is locally Pbca, moving so that the threefold oxygens pass through the cations' plane, into the next tetrahedron along c, in Hf₀.₅Zr₀.₅O₂ (ordered, in planes that alternate along c), on its own relaxed lattice, with a defect at (0, 0, 0) of the non-polar parent's cell, in a supercell of 168 sites, changing the defect", "The 180° wall on (010), with the tetragonal pattern reversed and the polar layers in register, which is locally Pbca, moving so that the threefold oxygens pass through the cations' plane, into the next tetrahedron along c, with Lu in place of a cation, with a charge of −1, at (0, 0, 0) of the non-polar parent's cell, in a supercell of 168 sites, changing the crystal"], "lab_check": "No measured wall energy, barrier or binding energy was found for HfO₂ or ZrO₂, so these values are unchecked. Of the first twelve 180° walls calculated in Hf₀.₅Zr₀.₅O₂, the main method's lowest is the one that is locally Pbca, which is the one that has been imaged (PMC8814215). That is a weak test, since earlier calculations agree. A preprint's line scans find more La at two of HfO₂'s walls than in the domains (arXiv:2603.15041), and our mark, set beforehand, was that La paired with a vacancy binds by over 0.05 eV at more than half of the walls. It does so at four of the six that were calculated, one of them by only 0.07 eV, and the other two give no binding, since the vacancy hops. That too is weak, as it tests only a sign, and our rule for telling a hop was settled after those runs.", "frame": "The wall lies in the xy plane, with the domain A above it and B below, and a step moves it upwards, so that B grows. From the non-polar parent, A's cations are shifted against its anions towards +x, and B's towards −x, and at a 90° wall both towards +z as well. A row is a line of atoms along x.", "meanings": "The binding energy is how far the lowest of the wall's places lies below the defect deep in the domain that it prefers. It's about zero or negative for a defect that repels the wall. The highest climb is the largest rise from any place to a later one as the wall passes, where steps beyond those calculated are taken to have the clean barrier.", "binding_energy_eV": {"r²SCAN+rVV10": 0.035, "r²SCAN": 0.038, "PBEsol": 0.034, "LDA": 0.03, "HSE06": 0.041}, "energy_deep_in_B_less_that_deep_in_A_eV": {"r²SCAN+rVV10": 0.0, "r²SCAN": 0.0, "PBEsol": 0.0, "LDA": 0.001, "HSE06": 0.0}, "clean_wall's_barrier_eV": {"r²SCAN+rVV10": 0.743, "r²SCAN": 0.774, "PBEsol": 0.729, "LDA": 0.766, "HSE06": 0.849}, "barrier_of_the_step_through_the_defect_upwards_and_downwards_eV": {"r²SCAN+rVV10": [0.857, 0.829], "r²SCAN": [0.901, 0.88], "PBEsol": [0.844, 0.817], "LDA": [0.865, 0.834], "HSE06": [0.983, 0.966]}, "highest_climb_to_pass_the_defect_upwards_and_downwards_eV": {"r²SCAN+rVV10": [0.857, 0.829], "r²SCAN": [0.901, 0.88], "PBEsol": [0.844, 0.817], "LDA": [0.865, 0.836], "HSE06": [0.983, 0.966]}, "agreement": "The methods agree on the sign of the defect's binding energy to the wall, and span 27% of the largest value. The methods agree on the sign of the barrier of the step through the defect, as the mean of its two directions, less the clean wall's, and span 34% of the largest value. The methods agree on the sign of the highest climb to pass the defect, in the harder direction, less the clean wall's barrier, and span 26% of the largest value.", "as_the_wall_passes": {"states": ["defect deep in A", "wall 8.8 Å below the defect", "top of band 1", "wall 3.8 Å below the defect", "top of band 2", "wall 1.2 Å above the defect", "top of band 3", "wall 6.3 Å above the defect", "defect deep in B"], "energies_eV": {"r²SCAN+rVV10": [0.0, -0.004, 0.713, -0.035, 0.822, -0.007, 0.785, -0.003, 0.0], "r²SCAN": [0.0, -0.004, 0.744, -0.038, 0.863, -0.016, 0.811, -0.003, 0.0], "PBEsol": [0.0, -0.003, 0.703, -0.034, 0.81, -0.007, 0.772, -0.002, 0.0], "LDA": [0.0, -0.003, 0.742, -0.03, 0.835, 0.001, 0.815, -0.001, 0.001], "HSE06": [0.0, -0.004, 0.819, -0.041, 0.942, -0.024, 0.886, -0.003, 0.0]}}, "in_r²SCAN+rVV10": {"clean_wall_energy_mJ_per_m2": -31, "single_domain": {"lattice_Å": {"a": 5.251, "b": 5.039, "c": 5.063}, "change_of_polarisation_as_the_wall_passes_by_Berry_phases_µC_per_cm2": 134.4}, "deep_in_A": {"Lu in place of Hf": {"distances_to_the_nearest_counter_ions_Å": [2.13, 2.2, 2.22, 2.25, 2.26, 2.3, 2.31, 3.25], "Bader_charge": 2.22}, "furthest_move_of_a_host_atom": "O, by 0.13 Å"}, "deep_in_B": {"Lu in place of Hf": {"distances_to_the_nearest_counter_ions_Å": [2.13, 2.2, 2.22, 2.25, 2.26, 2.3, 2.31, 3.25], "Bader_charge": 2.22}, "furthest_move_of_a_host_atom": "O, by 0.13 Å"}, "at_the_lowest_of_the_wall's_places": {"Lu in place of Hf": {"distances_to_the_nearest_counter_ions_Å": [2.14, 2.2, 2.21, 2.26, 2.26, 2.3, 2.3, 3.3], "Bader_charge": 2.22}, "furthest_move_of_a_host_atom": "O, by 0.13 Å"}}, "from_the_last_filled_level_to_the_first_empty_one_on_the_k-mesh_deep_in_A_deep_in_B_and_at_the_lowest_place_eV": {"about": "The charged sheet bends the bands across this cell, which can narrow these by 1 eV or more, and in a squat cell its images can widen them. So they're neither the crystal's gap nor a lone defect's level.", "r²SCAN+rVV10": [4.14, 4.13, 4.18], "HSE06": [5.23, 5.23, 5.28], "with_the_walls_and_no_defect": {"r²SCAN+rVV10": 4.6, "HSE06": 5.72}}, "structure_in_r²SCAN+rVV10": {"about": "The atoms within 3.9 Å of the defect at the lowest of the wall's places, in Å from it.", "atoms": ["Lu 0.000 0.000 0.000", "O 0.707 -0.854 -1.831", "O -1.290 -1.453 1.026", "O 0.710 1.846 -0.995", "O -1.988 0.513 -0.946", "O 1.298 1.145 1.457", "O 1.293 -1.588 1.041", "O -1.292 1.257 1.432", "O -1.841 -2.112 -1.740", "O 3.192 0.491 -0.939", "Zr -2.534 2.295 0.019", "Zr 2.537 2.295 0.020", "Zr -2.522 -0.326 2.336", "Zr 2.531 -0.323 2.338", "Hf -0.002 -2.621 2.340", "Hf 0.010 2.638 2.331", "O 0.675 -0.866 3.367", "O 0.609 -3.435 -0.944", "Zr -2.518 -0.330 -2.675", "Zr 2.554 -0.346 -2.678", "Hf 0.024 -2.587 -2.695", "Hf 0.027 2.648 -2.682", "Zr -2.526 -2.956 0.020", "Zr 2.529 -2.956 0.019"]}, "run_times": ["r²SCAN+rVV10 relaxation of the unit cell in our DFT code, with starts or steps proposed by the learned potential PET-MAD, and its Berry phases (12 atoms): 55 s on 8 vCPUs (AMD EPYC).", "r²SCAN+rVV10 relaxations and elastic bands of a clean wall in our DFT code, with starts or steps proposed by the learned potential PET-MAD (84 atoms): 2,424 s on 8 vCPUs (AMD EPYC).", "r²SCAN+rVV10 single points in our DFT code, with a search for lower electronic states (84 atoms): 437 s on 8 vCPUs (AMD EPYC).", "r²SCAN+rVV10 relaxations and elastic bands of the clean wall in the defect's cell, in our DFT code, with starts or steps proposed by the learned potential PET-MAD (168 atoms): 2,375 s on 16 vCPUs (AMD EPYC).", "r²SCAN+rVV10 relaxations of the defect with the wall at one place, in our DFT code, with starts or steps proposed by the learned potential PET-MAD, 6 runs (168 atoms): 173 to 400 s each on 16 vCPUs (AMD EPYC, Intel Xeon).", "r²SCAN+rVV10 relaxations in our DFT code, where the defect's forms at the wall's places differed, from each other's: 11 s on 16 vCPUs (Intel Xeon).", "a search by the learned potential PET-MAD for forms of the defect with one anion moved far, and r²SCAN+rVV10 relaxations in our DFT code of any low ones, 6 runs: 73 to 121 s each on 16 vCPUs (AMD EPYC, Intel Xeon).", "r²SCAN+rVV10 elastic bands of one step of the wall, in our DFT code, with starts or steps proposed by the learned potential PET-MAD, 3 runs (168 atoms): 1,293 to 3,224 s each on 16 vCPUs (AMD EPYC, Intel Xeon).", "r²SCAN+rVV10 single points in our DFT code, with a search for lower electronic states, 2 runs (168 atoms): 890 to 1,085 s each on 16 vCPUs (AMD EPYC).", "r²SCAN relaxation of the unit cell in our DFT code, with starts or steps proposed by the learned potential PET-MAD, and its Berry phases (12 atoms): 61 s on 8 vCPUs (AMD EPYC).", "r²SCAN single points in our DFT code, with a search for lower electronic states, 2 runs (168 atoms): 510 to 1,160 s each on 16 vCPUs (AMD EPYC).", "PBEsol relaxation of the unit cell in our DFT code, with starts or steps proposed by the learned potential PET-MAD, and its Berry phases (12 atoms): 62 s on 8 vCPUs (AMD EPYC).", "PBEsol single points in our DFT code, with a search for lower electronic states, 2 runs (168 atoms): 117 to 1,197 s each on 16 vCPUs (AMD EPYC, Intel Xeon).", "LDA relaxation of the unit cell in our DFT code, with starts or steps proposed by the learned potential PET-MAD, and its Berry phases (12 atoms): 55 s on 8 vCPUs (AMD EPYC).", "LDA single points in our DFT code, with a search for lower electronic states, 2 runs (168 atoms): 130 to 355 s each on 16 vCPUs (AMD EPYC, Intel Xeon).", "HSE06 relaxation of the unit cell in our DFT code, with starts or steps proposed by the learned potential PET-MAD (12 atoms): 60 s on 8 vCPUs (AMD EPYC).", "HSE06 single points in our DFT code, with a search for lower electronic states (168 atoms): 93 s on one H200.", "HSE06 single points in our DFT code, with a search for lower electronic states (168 atoms): 169 s on one H100."]}